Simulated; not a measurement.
{"material": "I4/mmm In(001) on P4₂/mnm MgF₂(100)", "family": "metals on semiconductors and insulators", "design": {"substrate": "MgF2", "film": "In", "fit": 1}, "method": "One abrupt interface between two stoichiometric slabs in vacuum, at 0 K, with the film strained to the substrate. Indices are on the axes of each space group's standard setting. Each crystal was relaxed beforehand in r²SCAN+rVV10 in VASP. The learned potential PET-MAD ranked its faces and endings, and with D3 chose the arrangement, and but for magnetic metals and some other magnets set the film's thinning and inner displacements and each slab's far face, which DFT holds as they are. r²SCAN+rVV10 in our DFT code (PAW, 480 eV, dipole correction) relaxed up to 6 Å on each side of the interface, and the same atoms of each slab alone, for up to three pairs of endings. The values are those of the pair with the highest work of separation less the cost of its two cuts, which is the potential's less what the bare slabs gain in DFT. Band edges are those of the unstrained bulk crystals in HSE06, plus any spin–orbit shift from r²SCAN in VASP, lined up by the atoms' potentials in each slab's middle, and followed to the interface along any field there.", "check_against_measurements": {"summary": "The barriers were compared with published measurements on 249 pairs, whatever face was measured and with a pair's two barriers related by its measured gap, and were 0.45 eV off for electrons and 0.53 for holes (root mean square), with the largest misses on wide gaps. Their differences between two substrates under one metal beat predicting none, though for electrons only narrowly without the gaps of over 5 eV, but those between two metals on one substrate didn't: they were 0.44 eV off against 0.38, though 70% of those measured at 0.2 eV or more had the right sign. The works were compared with those of 62 pairs, mostly from liquid drops on ceramics or glass and then raised by 28% (the median by which the solid metals' calculated surface energies exceed their liquids' measured surface tensions), and were 0.76 J/m² too high on average, most of all on nitrides, SiC and diamond, and their differences were worse than predicting none (1.04 against 0.54 J/m²). The dipole is unchecked. Where two metals' barriers were calculated to differ by 0.65 eV or more, the measured difference was typically a third of that, so a ranking of metals is the calculation's, and may not hold in real contacts. The 25 electron barriers that were calculated at 0.6 eV or less, with 1.5 eV or more for holes, were 0.5 eV too low on average. About a fifth of the library was added after this comparison: most of its magnets, ordered alloys and semimetals, every crystal of over 24 atoms, and those with Pr, Nd or a noble gas. Eleven electron barriers with those metals, seven of them Cr's, were then 0.77 eV off, or 0.43 without Cr on BN, which was 2.2 eV too low. Three more were stopped unfinished.", "properties": {"electron barrier": {"bar": "missed, with an error in a change of substrate of 0.63 eV, against a bar of 0.40 and 1.31 for predicting no change", "least_change_taken_as_resolved": "0.65 eV"}, "hole barrier": {"bar": "missed, with an error in a change of substrate of 0.80 eV, against a bar of 0.40 and 1.71 for predicting no change", "least_change_taken_as_resolved": "0.8 eV"}}, "failed": {"a barrier's change between two metals on one substrate": "an error of 0.44 eV, against a bar of 0.40 and 0.38 for predicting no change", "work of separation": "an error in a change of 1.04 J/m², against a bar of 0.45 and 0.54 for predicting no change"}}, "warnings": ["Nothing tests how far the two crystals would react in time, or whether this interface could be grown. Other faces, endings or oxygen contents can give very different values."], "caution": "Some of these results are doubtful; see the notes after them.", "substrate": {"formula": "MgF2", "space_group": "P4_2/mnm", "face": "(100)", "cells_in_the_ending": 1, "outer_planes_before_relaxing": "F, Mg at 0.9 Å, F at 1.8 Å, F at 2.3 Å", "on_the_relaxed_bare_face": "each element's outermost atom lies at a depth of 0.0 Å for F and 1.0 Å for Mg", "hse06_gap_eV": 9.63, "r2scan_rvv10_gap_without_spin_orbit_coupling_eV": 8.14, "spin_orbit_coupling_included": false, "bare_ionisation_energy_eV": 11.62, "bare_electron_affinity_eV": 1.99}, "film": {"formula": "In", "space_group": "I4/mmm", "face": "(001)", "cells_in_the_ending": 1, "outer_planes_before_relaxing": "In, In at 2.4 Å", "note": "The lattice lengths are the unstrained crystal's, and the bare levels the strained film's.", "bare_work_function_eV": 4.04}, "fit": "4 cells of In(001) on 3 of MgF₂(100), with [110] along [010], in 41.6 Å² and 92 atoms; the film is strained by −1.9% and −2.9% in the plane and +5.4% along its normal", "values": {"electron_barrier_eV": 1.96, "hole_barrier_eV": 7.68, "work_of_separation_J_per_m2": 0.23, "shortest_distance_across_A": 2.9, "interface_dipole_eV": 0.1}, "standard_errors": {}, "definitions": {"electron_barrier_eV": "The substrate's conduction edge less the Fermi level.", "hole_barrier_eV": "The Fermi level less the substrate's valence edge.", "work_of_separation_J_per_m2": "The energy to part the interface into two relaxed slabs, with the film still strained.", "shortest_distance_across_A": "The shortest distance between an atom of the substrate and one of the film.", "interface_dipole_eV": "How far joining raises the film's levels against the substrate's, from where a common vacuum level puts them."}, "search": ["the learned potential PET-MAD, with D3's dispersion, relaxed 32 placings, and has a work of separation of 0.28 J/m² for this one", "MgF₂ ends, before relaxing and in one cell of its face, in F, Mg at 0.9 Å, F at 1.8 Å, F at 2.3 Å"], "other_endings": [], "bonding": "shortest distance across 2.90 Å (In–F, the film's atom first); contacts within 1.17 times their covalent radii and 0.7 Å of both atoms' shortest: none", "structure": {"cell_A": [[0.0, 4.586, 0.0], [-9.08, 0.0, 0.0], [0.0, 0.0, 44.8]], "symbols": "F Mg F F Mg F F Mg F F Mg F F Mg F F Mg F F Mg F F Mg F F Mg F F Mg F F Mg F F Mg F F Mg F F Mg F F Mg F F Mg F F Mg F F Mg F F Mg F F Mg F F Mg F F Mg F F Mg F F Mg F In In In In In In In In In In In In In In In In In In In In", "substrate_atoms": 72, "positions_from_the_learned_potential_A": [[-6.05, 1.64, 6.98], [-4.54, 2.24, 7.96], [-6.05, 3.31, 8.81], [-4.54, 0.95, 9.42], [-6.05, 0.0, 10.3], [-4.54, 3.66, 11.19], [-6.05, 1.37, 11.71], [-4.54, 2.29, 12.61], [-6.05, 3.2, 13.52], [-4.54, 0.9, 14.0], [-6.05, 0.0, 14.9], [-4.54, 3.68, 15.81], [-6.05, 1.39, 16.29], [-4.54, 2.29, 17.2], [-6.05, 3.2, 18.1], [-4.54, 0.9, 18.58], [-6.05, 0.0, 19.49], [-4.54, 3.68, 20.42], [-6.05, 1.36, 20.94], [-4.54, 2.29, 21.79], [-6.05, 3.21, 22.72], [-4.54, 1.0, 23.3], [-6.06, 4.54, 24.11], [-4.55, 3.96, 25.17], [-3.03, 1.64, 6.98], [-1.51, 2.24, 7.96], [-3.03, 3.31, 8.81], [-1.51, 0.95, 9.42], [-3.03, 0.0, 10.3], [-1.51, 3.66, 11.19], [-3.03, 1.37, 11.71], [-1.51, 2.29, 12.61], [-3.03, 3.2, 13.52], [-1.51, 0.9, 14.0], [-3.03, 0.0, 14.9], [-1.51, 3.68, 15.81], [-3.03, 1.39, 16.29], [-1.51, 2.29, 17.2], [-3.03, 3.2, 18.1], [-1.51, 0.9, 18.58], [-3.03, 0.0, 19.49], [-1.51, 3.68, 20.43], [-3.02, 1.36, 20.94], [-1.51, 2.29, 21.79], [-3.03, 3.21, 22.73], [-1.51, 1.0, 23.29], [-3.02, 4.54, 24.12], [-1.5, 3.97, 25.16], [-0.0, 1.64, 6.98], [-7.57, 2.24, 7.96], [-0.0, 3.31, 8.81], [-7.57, 0.95, 9.42], [-0.0, 0.0, 10.3], [-7.57, 3.66, 11.19], [-9.08, 1.37, 11.71], [-7.57, 2.29, 12.61], [0.0, 3.2, 13.52], [-7.57, 0.9, 14.0], [0.0, 0.0, 14.9], [-7.57, 3.68, 15.81], [0.0, 1.39, 16.29], [-7.57, 2.29, 17.2], [0.0, 3.2, 18.1], [-7.57, 0.9, 18.58], [0.0, 0.0, 19.49], [-7.56, 3.68, 20.42], [-0.0, 1.36, 20.93], [-7.57, 2.29, 21.78], [-0.0, 3.21, 22.72], [-7.57, 1.01, 23.29], [-9.08, 4.55, 24.11], [-7.57, 3.96, 25.15], [-0.37, 3.79, 37.82], [-0.37, 1.49, 35.37], [-0.37, 3.79, 32.93], [-0.39, 1.44, 30.5], [-0.43, 3.72, 27.97], [-4.91, 3.79, 37.82], [-4.91, 1.49, 35.37], [-4.91, 3.79, 32.93], [-4.96, 1.45, 30.51], [-4.93, 3.74, 27.89], [-2.64, 1.49, 37.82], [-2.64, 3.78, 35.37], [-2.64, 1.5, 32.93], [-2.68, 3.75, 30.5], [-2.7, 1.46, 28.18], [-7.18, 1.49, 37.82], [-7.18, 3.78, 35.37], [-7.18, 1.5, 32.93], [-7.21, 3.74, 30.47], [-7.2, 1.44, 28.1]], "relaxed_positions_A": [[-6.05, 1.64, 6.98], [-4.54, 2.24, 7.96], [-6.05, 3.31, 8.81], [-4.54, 0.95, 9.42], [-6.05, 0.0, 10.3], [-4.54, 3.66, 11.19], [-6.05, 1.37, 11.71], [-4.54, 2.29, 12.61], [-6.05, 3.2, 13.52], [-4.54, 0.9, 14.0], [-6.05, 0.0, 14.9], [-4.54, 3.68, 15.81], [-6.05, 1.39, 16.29], [-4.54, 2.29, 17.2], [-6.05, 3.2, 18.1], [-4.54, 0.9, 18.58], [-6.05, 0.0, 19.49], [-4.54, 3.66, 20.38], [-6.05, 1.36, 20.93], [-4.54, 2.3, 21.81], [-6.05, 3.27, 22.66], [-4.54, 1.03, 23.32], [-6.06, 4.54, 24.13], [-4.55, 3.85, 25.07], [-3.03, 1.64, 6.98], [-1.51, 2.24, 7.96], [-3.03, 3.31, 8.81], [-1.51, 0.95, 9.42], [-3.03, 0.0, 10.3], [-1.51, 3.66, 11.19], [-3.03, 1.37, 11.71], [-1.51, 2.29, 12.61], [-3.03, 3.2, 13.52], [-1.51, 0.9, 14.0], [-3.03, 0.0, 14.9], [-1.51, 3.68, 15.81], [-3.03, 1.39, 16.29], [-1.51, 2.29, 17.2], [-3.03, 3.2, 18.1], [-1.51, 0.9, 18.58], [-3.03, 0.0, 19.49], [-1.51, 3.66, 20.38], [-3.03, 1.36, 20.93], [-1.51, 2.3, 21.81], [-3.03, 3.27, 22.67], [-1.51, 1.03, 23.32], [-3.02, 4.54, 24.14], [-1.5, 3.84, 25.06], [-0.0, 1.64, 6.98], [-7.57, 2.24, 7.96], [-0.0, 3.31, 8.81], [-7.57, 0.95, 9.42], [-0.0, 0.0, 10.3], [-7.57, 3.66, 11.19], [-9.08, 1.37, 11.71], [-7.57, 2.29, 12.61], [0.0, 3.2, 13.52], [-7.57, 0.9, 14.0], [0.0, 0.0, 14.9], [-7.57, 3.68, 15.81], [0.0, 1.39, 16.29], [-7.57, 2.29, 17.2], [0.0, 3.2, 18.1], [-7.57, 0.9, 18.58], [0.0, 0.0, 19.49], [-7.57, 3.66, 20.38], [-0.0, 1.36, 20.93], [-7.57, 2.3, 21.81], [0.0, 3.27, 22.66], [-7.57, 1.03, 23.31], [-9.08, 4.54, 24.12], [-7.57, 3.84, 25.05], [-0.38, 3.78, 37.71], [-0.38, 1.48, 35.26], [-0.38, 3.78, 32.82], [-0.41, 1.42, 30.39], [-0.42, 3.71, 27.97], [-4.92, 3.78, 37.71], [-4.92, 1.48, 35.26], [-4.92, 3.78, 32.82], [-4.96, 1.42, 30.38], [-4.94, 3.71, 27.93], [-2.65, 1.48, 37.71], [-2.65, 3.77, 35.26], [-2.65, 1.49, 32.82], [-2.69, 3.72, 30.39], [-2.69, 1.44, 27.97], [-7.19, 1.48, 37.71], [-7.19, 3.77, 35.26], [-7.19, 1.49, 32.82], [-7.22, 3.72, 30.38], [-7.22, 1.43, 27.92]], "largest_force_eV_per_A": 0.073}, "notes_on_the_results": {"known_limit": "Against measurements of liquid metals on crystals with a gap, this method's works of separation did worse than predicting no change. They are those of ideal, clean faces, and can be many times the measured ones, above all on diamond, SiC and nitrides. ", "warnings": ["The calculated cell of In differs in shape from its measured one by over 5%, so the fit and the strains may not be the real crystal's."]}, "run_times": ["structure search with the learned potential PET-MAD and D3 (92 atoms): 167 s on 16 vCPUs (AMD EPYC).", "r²SCAN+rVV10 potentials and edges of a bulk crystal in our DFT code (6 atoms): 3 s on 16 vCPUs (AMD EPYC).", "HSE06 band edges of a bulk crystal in our DFT code (6 atoms): 5 s on 16 vCPUs (Intel Xeon).", "r²SCAN+rVV10 relaxation of a slab in our DFT code, 3 runs (20 to 92 atoms): 19 to 346 s each on 16 vCPUs (AMD EPYC).", "r²SCAN+rVV10 single point of a slab in our DFT code, 3 runs (20 to 92 atoms): 18 to 114 s each on 16 vCPUs (AMD EPYC)."]}